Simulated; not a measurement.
{"formula": "CuC2N3", "space_group": "Cmcm", "property": "point defect", "of": {"defect": "Cd on Cu's site"}, "method": {"name": "HSE06 supercell at one k-point, with the atoms held where r²SCAN+rVV10 left them after a search in PBEsol, and corrected for its size", "program": "VASP 6.6.1, with our DFT code for the band gap and the permittivities, and pydefect 0.10.1 for the correction", "known_error": "Twenty donors' levels were 0.13 eV from measured ones on average, but the eight deeper than 0.1 eV were 0.3 off and the worst 1.2."}, "notes": ["Charges from +1 to −1 were calculated, in a supercell of 108 atoms whose images lie 10.1 Å apart. There, at one mean-value k-point, away from Γ, VASP relaxed eight defect structures with PBEsol, and then, with r²SCAN+rVV10, the best at each charge that the defect held. A relaxation stops, often at its first step in the second functional, once it is predicted to gain under 4 meV more in the first or 8 meV in the second, and that gain is counted. One that runs out of steps may have up to 50 meV left. The size correction (after Kumagai and Oba) uses a static permittivity of 4.1 to 8.4 by axis.", "Only the nearest neighbours are listed, so longer bonds may be left out.", "The remaining notes are on the crystal's structure and ground state.", "The gap in r²SCAN+rVV10 is typically 20 to 30% too narrow, by our tests."], "caution": "Some of these results are doubtful; see the notes after them.", "structure": {"cell": {"a": 3.37, "b": 5.791, "c": 15.611}, "sites": [["Cu", "4a", 0, 0, 0], ["C", "8f", 0, 0.1842, 0.1767], ["N", "4c", 0, 0.2846, 0.25], ["N", "8f", 0, 0.1197, 0.1059]], "relaxed_in": "r²SCAN+rVV10", "starting_structure": "a calculated one from the Materials Cloud three-dimensional crystals database, as copied in the data set Massive Atomic Diversity"}, "values": {"host_band_gap_eV": 3.4, "stable_charges": [1, 0, -1], "transition_levels": [{"charges": "+1/0", "above_valence_band_eV": 2.36, "below_conduction_band_eV": 1.04}, {"charges": "0/-1", "above_valence_band_eV": 3.12, "below_conduction_band_eV": 0.28}]}, "ground_state": {"method": "r²SCAN+rVV10", "program": "our DFT code", "energy_above_hull_meV_per_atom": 346, "magnetic_order": "none"}, "notes_on_the_results": {"notes": ["VASP then ran HSE06 on three of the defect's structures and on the perfect cell, with the atoms held. Those are the states that were stable in r²SCAN or might become so, and the hybrid hasn't tested any other charge. The valence-band top is the perfect cell's highest level, moved by r²SCAN's step from its k-point to the true top, and the gap of 3.4 eV is HSE06's by our DFT code.", "As the Fermi level rises through the gap, the defect's charge goes from +1 to 0, then −1. (+1/0) lies 2.36 eV above the valence-band top and 1.04 eV below the conduction-band bottom. (0/−1) lies 3.12 eV above the valence-band top and 0.28 eV below the conduction-band bottom.", "Counting from the valence-band top, the study from r²SCAN+rVV10's energies, in the same gap, has (+1/0) at 2.26 eV; (0/−1) at 2.95 eV.", "At a charge of +1, it has 3 N at 2.15 to 2.56 Å, where Cu had 2 N at 1.79 Å, and lies 1.2 Å off the site. At a charge of 0, with one unpaired electron and 53% of the atoms' spin on one Cd and one Cu, it has 2 N at 2.23 to 2.26 Å and 1 Cu at 2.65 Å, where Cu had 2 N at 1.79 Å, and lies 0.9 Å off the site. At a charge of −1, it has 2 N at 2.32 to 2.35 Å and 2 Cu at 2.59 Å, where Cu had 2 N at 1.79 Å, and lies 0.7 Å off the site, and 2 N atoms have moved 0.8 to 0.9 Å off their sites.", "At a charge of −1 at least one starting structure didn't settle, or rearranged the whole cell, and is left out.", "HSE06 often makes so wide a gap too narrow, by a few tenths of an eV or, in the widest, by over 2 eV, so levels may lie further from one edge or both than is given, and one just inside the true gap may be missed."]}, "run_times": {"this_property": ["Our DFT code, r²SCAN single point, 2 runs (12 atoms): 7 s (288 k-points) and 9 s (60 k-points) on 4 vCPUs.", "Our DFT code, r²SCAN single point with band energies, 3 runs (12 atoms): from 5 s (60 k-points, bands at 12 k-points) to 13 s (60 k-points, bands at 106 k-points) on 4 vCPUs (Intel Xeon 6975P-C), summing to 28 s.", "Our DFT code, HSE06 single point with band energies (12 atoms, 60 k-points, bands at 2 k-points): 10 min on 16 vCPUs (AMD EPYC).", "Our DFT code, r²SCAN DFPT Γ-point phonons, permittivity and Born charges with their ground state (12 atoms, 128 k-points, further k-points of its own for the field's response): 2.3 min on 4 vCPUs (Intel Xeon Platinum 8488C).", "pydefect, finite-size charge corrections, 9 runs: 2 to 4 s each on 4 vCPUs, summing to 28 s.", "Its runs, timed or not, include those on the perfect crystal, and the semilocal search for the defect's structures."]}}